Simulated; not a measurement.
{"formula": "HgC4N3H5Cl2", "space_group": "P2_1/m", "property": "electric field gradients and quadrupole couplings", "method": {"name": "r²SCAN+rVV10", "program": "dft", "known_error": "These runs use's own PAW data, which differ from the ground state's."}, "notes": ["The gradients are for atoms at rest. Vzz is the tensor's principal value of largest size. A coupling is the size of eQVzz/h, for the isotope's tabulated quadrupole moment Q (Stone, IAEA, INDC(NDS)-0833, 2021). A site's number counts its element's sites in the structure's order.", "Spin–orbit coupling is left out, which can move the gradients at and beside Hg. In our tests it moved some heavy elements' by next to nothing, and Bi's in Bi₂Se₃ by over half.", "We haven't compared a gradient at Hg with measurement, so the known error doesn't cover it.", "Our tests had no ²H, and no ¹⁴N in a molecule. Where water or a CH₃, NH₃ or NH₄ group turns, a measured coupling is an average, and can be far smaller.", "The remaining notes are on the crystal's structure and ground state.", "The gap in r²SCAN+rVV10 is typically 20 to 30% too narrow, by our tests."], "caution": "Some of these results are doubtful; see the notes after them.", "structure": {"cell": {"a": 3.756, "b": 13.801, "c": 7.025, "beta": 96.64}, "sites": [["Hg", "2a", 0, 0, 0], ["C", "2e", 0.0674, 0.25, 0.083], ["C", "2e", 0.8635, 0.25, 0.4391], ["C", "4f", 0.0861, 0.6646, 0.6581], ["N", "2e", 0.1791, 0.25, 0.9094], ["N", "4f", 0.012, 0.1636, 0.1656], ["H", "2e", 0.7842, 0.25, 0.582], ["H", "4f", 0.128, 0.5946, 0.5943], ["H", "4f", 0.2663, 0.1872, 0.8559], ["Cl", "4f", 0.4781, 0.555, 0.2532]], "relaxed_in": "r²SCAN+rVV10", "starting_structure": "a measured one from the Crystallography Open Database"}, "values": {"sites": {"Hg": {"Vzz_1e21_V_per_m2": 27.4, "asymmetry": 0.86, "Vzz_axis": "at 90° to its shortest bond (to Cl)", "isotope": "201Hg", "quadrupole_coupling_size_MHz": 256, "highest_NQR_line_MHz": 143}, "C1": {"Vzz_1e21_V_per_m2": 2.66, "asymmetry": 0.19}, "C2": {"Vzz_1e21_V_per_m2": 2.25, "asymmetry": 0.07}, "C3": {"Vzz_1e21_V_per_m2": 4.49, "asymmetry": 0.57}, "N1": {"Vzz_1e21_V_per_m2": -7.14, "asymmetry": 0.34, "isotope": "14N", "quadrupole_coupling_size_MHz": 3.53, "highest_NQR_line_MHz": 2.95}, "N2": {"Vzz_1e21_V_per_m2": -5.71, "asymmetry": 0.35, "isotope": "14N", "quadrupole_coupling_size_MHz": 2.82, "highest_NQR_line_MHz": 2.36}, "H1": {"Vzz_1e21_V_per_m2": 2.79, "asymmetry": 0.07, "isotope": "2H", "quadrupole_coupling_size_MHz": 0.193, "highest_NQR_line_MHz": 0.148}, "H2": {"Vzz_1e21_V_per_m2": 2.61, "asymmetry": 0.06, "isotope": "2H", "quadrupole_coupling_size_MHz": 0.18, "highest_NQR_line_MHz": 0.138}, "H3": {"Vzz_1e21_V_per_m2": 3.24, "asymmetry": 0.19, "isotope": "2H", "quadrupole_coupling_size_MHz": 0.224, "highest_NQR_line_MHz": 0.179}, "Cl": {"Vzz_1e21_V_per_m2": 12.0, "asymmetry": 0.58, "isotope": "35Cl", "quadrupole_coupling_size_MHz": 23.6, "highest_NQR_line_MHz": 12.4}}}, "ground_state": {"method": "r²SCAN+rVV10", "program": "dft", "energy_above_hull_meV_per_atom": 184, "magnetic_order": "none"}, "notes_on_the_results": {"notes": ["Where the asymmetry is near 1, Vzz's sign and axis say little."]}, "run_times": {"this_property": ["r²SCAN+rVV10 single point with electric field gradients (30 atoms, 112 k-points): 57 s on 4 vCPUs (Intel Xeon)."]}}